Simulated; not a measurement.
{"formula": "RbBiO2", "space_group": "C2/c", "property": "effective masses", "method": {"name": "r²SCAN without spin–orbit coupling or phonons, as the bare bands' conductivity masses, averaged over each edge's carriers at 300 K", "program": "The DFT code and BoltzTraP2 26.3.1", "known_error": "In our tests against HSE06 with spin–orbit coupling, r²SCAN's mean masses were 8% off for the electrons of 12 semiconductors and 13% off for the holes of nine, which were mostly too light."}, "notes": ["A carrier's mass is the harmonic mean over directions.", "The distance to the next band is the least at one k-point, among the states within 0.1 eV of the edge.", "Spin–orbit coupling on its heavy atoms can change the masses markedly.", "Coordinates of k are in the reciprocal axes of the conventional cell."], "values": {"electron_mass_mₑ": 0.79, "electron_masses_by_direction_mₑ": {"along b": 0.59, "at 7° from a": 0.62, "at 7° from the normal to the ab plane": 2.0}, "electron_density_of_states_mass_mₑ": 1.0, "effective_density_of_conduction_states_at_300_K_per_cm3": 2.6e+19, "conduction_bottom_at": "zone-boundary point k = (0, 1, 0)", "distance_to_the_next_conduction_band_eV": 1.27, "hole_mass_mₑ": 1.9, "hole_masses_by_direction_mₑ": {"at 19° from c": 0.9, "along b": 3.1, "at 19° from the normal to the bc plane": 6.8}, "hole_density_of_states_mass_mₑ": 2.5, "effective_density_of_valence_states_at_300_K_per_cm3": 9.7e+19, "valence_top_at": "zone-boundary point k = (0, 1, 0)", "distance_to_the_next_valence_band_eV": 0.66}, "structure": {"cell": {"a": 8.089, "b": 8.503, "c": 5.982, "beta": 123.83}, "sites": [["Rb", "4e", 0, 0.1345, 0.25], ["Bi", "4e", 0, 0.5971, 0.25], ["O", "8f", 0.1818, 0.4403, 0.2149]], "relaxed_in": "r²SCAN", "starting_structure": "a calculated one from the Materials Project"}, "ground_state": {"method": "r²SCAN", "program": "dft", "energy_above_hull_meV_per_atom": 0, "magnetic_order": "none"}, "notes_on_the_results": {"notes": ["The remaining notes are on the crystal's structure and ground state.", "Without spin–orbit coupling, a wide gap in r²SCAN of an oxide of Bi is typically within about 10% of the measured edge of absorption."]}, "run_times": {"this_property": ["r²SCAN single point with band energies (8 atoms, 60 k-points, bands at 88 k-points): 11 s on 4 vCPUs (AMD EPYC).", "r²SCAN single point with band energies, 4 runs (8 atoms, 60 k-points): from 7 s (bands at 260 k-points) to 13 s (bands at 276 k-points) on 16 vCPUs (AMD EPYC), summing to 41 s.", "BoltzTraP2, band interpolation and Boltzmann transport (8 atoms, 2 bands, 596 irreducible k-points): 8 s on 4 vCPUs (AMD EPYC).", "Together these used 12 vCPU-minutes."]}}